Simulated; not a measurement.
{"series": "Ions by the loss of X from ZrFX, in the gas", "what_changes": "the ligand X", "about": "These values are gathered from the members' own records, and the series may have further members that aren't given here. A pair of members is compared in the methods that have both. The methods disagree on it if two put it in opposite orders, each by more than any stated margin, and it's otherwise too close to tell if one is within that margin. Signs are counted likewise. A percentage is null where the mean size is within the margin. Agreement between methods doesn't show that they're right.", "quantities": [{"quantity": "the threshold at 0 K of dissociative attachment, with the electron on what is lost, in eV", "methods_and_checks": ["A threshold is the least energy that an electron has to bring for the parts at rest, with no barrier or resonance calculated, and a negative one means that the step gives out energy. Single points in PySCF, in a triple-zeta basis with diffuse functions (quadruple zeta for CCSD(T)), on ωB97X-D3(BJ) structures, with a shared spin–orbit shift and, unless the value is vertical, zero-point energy. A member may never have been made. Each ion has the lowest form that any start reached. Other isomers weren't searched for, and may lie lower. Thresholds of attachment aren't checked against measurements."], "members": [{"member": "e⁻ + ZrCpF → ZrF + Cp⁻ (X = Cp)", "note": "The methods disagree on the spin of ZrF: the quartet is lower in PBE0-D3(BJ) and r²SCAN-D4, by up to 0.18 eV. The relaxed ZrF is taken as the doublet in every method. In the reference determinant of B2GP-PLYP-D3(BJ), ZrF is a mixture of spins (⟨S²⟩ is 0.92, against 0.75 for a pure doublet), which makes B2GP-PLYP-D3(BJ) less sure.", "ωB97M-V": 2.77, "PBE0-D3(BJ)": 3.14, "r²SCAN-D4": 2.97, "B2GP-PLYP-D3(BJ)": 2.99, "CCSD(T)": 2.79}, {"member": "e⁻ + ZrHF → ZrF + H⁻ (X = H)", "note": "The methods disagree on the spin of ZrF: the quartet is lower in PBE0-D3(BJ) and r²SCAN-D4, by up to 0.18 eV. The relaxed ZrF is taken as the doublet in every method. In the reference determinant of B2GP-PLYP-D3(BJ), ZrF is a mixture of spins (⟨S²⟩ is 0.92, against 0.75 for a pure doublet), which makes B2GP-PLYP-D3(BJ) less sure.", "ωB97M-V": 2.18, "PBE0-D3(BJ)": 2.55, "r²SCAN-D4": 2.4, "B2GP-PLYP-D3(BJ)": 2.39, "CCSD(T)": 2.07}, {"member": "e⁻ + ZrMeF → ZrF + CH3⁻ (X = Me)", "note": "The methods disagree on the spin of ZrF: the quartet is lower in PBE0-D3(BJ) and r²SCAN-D4, by up to 0.18 eV. The relaxed ZrF is taken as the doublet in every method. The singlet of ZrMeF lies too close to its triplet to be sure of its spin. Its own record has more doubts.", "ωB97M-V": 2.84, "PBE0-D3(BJ)": 3.25, "r²SCAN-D4": 3.1, "B2GP-PLYP-D3(BJ)": 2.97, "CCSD(T)": 2.7}, {"member": "e⁻ + ZrFCl → ZrF + Cl⁻ (X = Cl)", "note": "The methods disagree on the spin of ZrF: the quartet is lower in PBE0-D3(BJ) and r²SCAN-D4, by up to 0.18 eV. The relaxed ZrF is taken as the doublet in every method. In the reference determinant of B2GP-PLYP-D3(BJ), ZrF is a mixture of spins (⟨S²⟩ is 0.92, against 0.75 for a pure doublet), which makes B2GP-PLYP-D3(BJ) less sure.", "ωB97M-V": 1.53, "PBE0-D3(BJ)": 1.87, "r²SCAN-D4": 1.78, "B2GP-PLYP-D3(BJ)": 1.7, "CCSD(T)": 1.48}, {"member": "e⁻ + ZrF(NH2) → ZrF + NH2⁻ (X = NH2, amido)", "note": "The methods disagree on the spin of ZrF: the quartet is lower in PBE0-D3(BJ) and r²SCAN-D4, by up to 0.18 eV. The relaxed ZrF is taken as the doublet in every method. The singlet of ZrF(NH2) lies too close to its triplet to be sure of its spin. Its own record has more doubts.", "ωB97M-V": 3.52, "PBE0-D3(BJ)": 3.91, "r²SCAN-D4": 3.78, "B2GP-PLYP-D3(BJ)": 3.65, "CCSD(T)": 3.42}, {"member": "e⁻ + ZrF(NMe2) → ZrF + NMe2⁻ (X = NMe2, dimethylamido)", "note": "The methods disagree on the spin of ZrF(NMe2): the singlet is lower in ωB97M-V, by up to 0.04 eV. The relaxed ZrF(NMe2) is taken as the triplet in every method. The methods disagree on the spin of ZrF: the quartet is lower in PBE0-D3(BJ) and r²SCAN-D4, by up to 0.18 eV. The relaxed ZrF is taken as the doublet in every method. Its own record has more doubts.", "ωB97M-V": 3.2, "PBE0-D3(BJ)": 3.59, "r²SCAN-D4": 3.45, "B2GP-PLYP-D3(BJ)": 3.45, "CCSD(T)": 3.23}, {"member": "e⁻ + ZrF(OH) → ZrF + OH⁻ (X = OH, hydroxo)", "note": "The methods disagree on the spin of ZrF: the quartet is lower in PBE0-D3(BJ) and r²SCAN-D4, by up to 0.18 eV. The relaxed ZrF is taken as the doublet in every method. The singlet of ZrF(OH) lies too close to its triplet to be sure of its spin. Its own record has more doubts.", "ωB97M-V": 3.69, "PBE0-D3(BJ)": 4.03, "r²SCAN-D4": 3.94, "B2GP-PLYP-D3(BJ)": 3.8, "CCSD(T)": 3.61}], "agreement": {"margin": 0.05, "all methods": {"on_each_member's_sign": {"agree": 7, "disagree": 0}, "on_each_pair's_order": {"agree": 20, "disagree": 1}}, "PBE0-D3(BJ) against ωB97M-V": {"on_each_member's_sign": {"agree": 7, "disagree": 0}, "on_each_pair's_order": {"agree": 21, "disagree": 0}, "mean_difference": 0.373, "mean_absolute_difference_as_percent_of_the_mean_size": 13.2, "mean_absolute_difference_in_changes_between_members_as_percent_of_their_mean_size": 3.4}, "r²SCAN-D4 against ωB97M-V": {"on_each_member's_sign": {"agree": 7, "disagree": 0}, "on_each_pair's_order": {"agree": 21, "disagree": 0}, "mean_difference": 0.241, "mean_absolute_difference_as_percent_of_the_mean_size": 8.6, "mean_absolute_difference_in_changes_between_members_as_percent_of_their_mean_size": 2.7}, "B2GP-PLYP-D3(BJ) against ωB97M-V": {"on_each_member's_sign": {"agree": 7, "disagree": 0}, "on_each_pair's_order": {"agree": 20, "disagree": 0, "too_close_to_tell": 1}, "mean_difference": 0.174, "mean_absolute_difference_as_percent_of_the_mean_size": 6.2, "mean_absolute_difference_in_changes_between_members_as_percent_of_their_mean_size": 7.1}, "CCSD(T) against ωB97M-V": {"on_each_member's_sign": {"agree": 7, "disagree": 0}, "on_each_pair's_order": {"agree": 20, "disagree": 1}, "mean_difference": -0.0614, "mean_absolute_difference_as_percent_of_the_mean_size": 2.7, "mean_absolute_difference_in_changes_between_members_as_percent_of_their_mean_size": 8.6}}}, {"quantity": "the threshold at 0 K of dissociative ionisation, in eV", "methods_and_checks": ["A threshold is the least energy that an electron has to bring for the parts at rest, with no barrier or resonance calculated, and a negative one means that the step gives out energy. Single points in PySCF, in a triple-zeta basis with diffuse functions (quadruple zeta for CCSD(T)), on ωB97X-D3(BJ) structures, with a shared spin–orbit shift and, unless the value is vertical, zero-point energy. A member may never have been made. Each ion has the lowest form that any start reached. Other isomers weren't searched for, and may lie lower. The check that follows covers only the members that are marked as within it. On 16 measured thresholds of dissociative ionisation (of halomethanes, three hydrides and three carbonyls), ωB97M-V is off by a mean of 0.25 eV (2.1%), which passes the limit of 3% that was set beforehand, as do its trends."], "members": [{"member": "e⁻ + ZrCpF → ZrF⁺ + Cp + 2 e⁻ (X = Cp)", "ωB97M-V": 11.32, "PBE0-D3(BJ)": 11.42, "r²SCAN-D4": 11.31, "B2GP-PLYP-D3(BJ)": 11.53, "CCSD(T)": 11.5}, {"member": "e⁻ + ZrHF → ZrF⁺ + H + 2 e⁻ (X = H)", "ωB97M-V": 9.71, "PBE0-D3(BJ)": 9.68, "r²SCAN-D4": 9.73, "B2GP-PLYP-D3(BJ)": 9.6, "CCSD(T)": 9.69}, {"member": "e⁻ + ZrMeF → ZrF⁺ + CH3 + 2 e⁻ (X = Me)", "note": "The singlet of ZrMeF lies too close to its triplet to be sure of its spin.", "ωB97M-V": 9.66, "PBE0-D3(BJ)": 9.73, "r²SCAN-D4": 9.62, "B2GP-PLYP-D3(BJ)": 9.62, "CCSD(T)": 9.65}, {"member": "e⁻ + ZrFCl → ZrF⁺ + Cl + 2 e⁻ (X = Cl)", "ωB97M-V": 11.88, "PBE0-D3(BJ)": 11.94, "r²SCAN-D4": 12.0, "B2GP-PLYP-D3(BJ)": 11.91, "CCSD(T)": 11.9}, {"member": "e⁻ + ZrF(NH2) → ZrF⁺ + NH2 + 2 e⁻ (X = NH2, amido)", "note": "The singlet of ZrF(NH2) lies too close to its triplet to be sure of its spin.", "ωB97M-V": 10.96, "PBE0-D3(BJ)": 11.01, "r²SCAN-D4": 10.96, "B2GP-PLYP-D3(BJ)": 11.0, "CCSD(T)": 11.04}, {"member": "e⁻ + ZrF(NMe2) → ZrF⁺ + NMe2 + 2 e⁻ (X = NMe2, dimethylamido)", "note": "The methods disagree on the spin of ZrF(NMe2): the singlet is lower in ωB97M-V, by up to 0.04 eV. The relaxed ZrF(NMe2) is taken as the triplet in every method.", "ωB97M-V": 10.43, "PBE0-D3(BJ)": 10.54, "r²SCAN-D4": 10.49, "B2GP-PLYP-D3(BJ)": 10.61, "CCSD(T)": 10.64}, {"member": "e⁻ + ZrF(OH) → ZrF⁺ + OH + 2 e⁻ (X = OH, hydroxo)", "note": "The singlet of ZrF(OH) lies too close to its triplet to be sure of its spin.", "ωB97M-V": 12.16, "PBE0-D3(BJ)": 12.16, "r²SCAN-D4": 12.2, "B2GP-PLYP-D3(BJ)": 12.24, "CCSD(T)": 12.29}], "agreement": {"margin": 0.05, "all methods": {"on_each_member's_sign": {"agree": 7, "disagree": 0}, "on_each_pair's_order": {"agree": 20, "disagree": 0, "too_close_to_tell": 1}}, "PBE0-D3(BJ) against ωB97M-V": {"on_each_member's_sign": {"agree": 7, "disagree": 0}, "on_each_pair's_order": {"agree": 20, "disagree": 0, "too_close_to_tell": 1}, "mean_difference": 0.0514, "mean_absolute_difference_as_percent_of_the_mean_size": 0.6, "mean_absolute_difference_in_changes_between_members_as_percent_of_their_mean_size": 5.0}, "r²SCAN-D4 against ωB97M-V": {"on_each_member's_sign": {"agree": 7, "disagree": 0}, "on_each_pair's_order": {"agree": 20, "disagree": 0, "too_close_to_tell": 1}, "mean_difference": 0.0271, "mean_absolute_difference_as_percent_of_the_mean_size": 0.4, "mean_absolute_difference_in_changes_between_members_as_percent_of_their_mean_size": 5.2}, "B2GP-PLYP-D3(BJ) against ωB97M-V": {"on_each_member's_sign": {"agree": 7, "disagree": 0}, "on_each_pair's_order": {"agree": 20, "disagree": 0, "too_close_to_tell": 1}, "mean_difference": 0.0557, "mean_absolute_difference_as_percent_of_the_mean_size": 0.9, "mean_absolute_difference_in_changes_between_members_as_percent_of_their_mean_size": 11.4}, "CCSD(T) against ωB97M-V": {"on_each_member's_sign": {"agree": 7, "disagree": 0}, "on_each_pair's_order": {"agree": 20, "disagree": 0, "too_close_to_tell": 1}, "mean_difference": 0.0843, "mean_absolute_difference_as_percent_of_the_mean_size": 0.9, "mean_absolute_difference_in_changes_between_members_as_percent_of_their_mean_size": 9.3}}}, {"quantity": "the threshold at 0 K of dissociative attachment, with the electron on what remains, in eV", "methods_and_checks": ["A threshold is the least energy that an electron has to bring for the parts at rest, with no barrier or resonance calculated, and a negative one means that the step gives out energy. Single points in PySCF, in a triple-zeta basis with diffuse functions (quadruple zeta for CCSD(T)), on ωB97X-D3(BJ) structures, with a shared spin–orbit shift and, unless the value is vertical, zero-point energy. A member may never have been made. Each ion has the lowest form that any start reached. Other isomers weren't searched for, and may lie lower. Thresholds of attachment aren't checked against measurements."], "members": [{"member": "e⁻ + ZrCpF → ZrF⁻ + Cp (X = Cp)", "note": "In the reference determinant of B2GP-PLYP-D3(BJ), ZrF⁻ is a mixture of spins (⟨S²⟩ is 2.21, against 2.00 for a pure triplet), which makes B2GP-PLYP-D3(BJ) less sure.", "ωB97M-V": 3.77, "PBE0-D3(BJ)": 3.87, "r²SCAN-D4": 3.81, "B2GP-PLYP-D3(BJ)": 4.12, "CCSD(T)": 3.82}, {"member": "e⁻ + ZrHF → ZrF⁻ + H (X = H)", "note": "In the reference determinant of B2GP-PLYP-D3(BJ), ZrF⁻ is a mixture of spins (⟨S²⟩ is 2.21, against 2.00 for a pure triplet), which makes B2GP-PLYP-D3(BJ) less sure.", "ωB97M-V": 2.16, "PBE0-D3(BJ)": 2.14, "r²SCAN-D4": 2.23, "B2GP-PLYP-D3(BJ)": 2.19, "CCSD(T)": 2.01}, {"member": "e⁻ + ZrMeF → ZrF⁻ + CH3 (X = Me)", "note": "The singlet of ZrMeF lies too close to its triplet to be sure of its spin. In the reference determinant of B2GP-PLYP-D3(BJ), ZrF⁻ is a mixture of spins (⟨S²⟩ is 2.21, against 2.00 for a pure triplet), which makes B2GP-PLYP-D3(BJ) less sure.", "ωB97M-V": 2.11, "PBE0-D3(BJ)": 2.18, "r²SCAN-D4": 2.12, "B2GP-PLYP-D3(BJ)": 2.21, "CCSD(T)": 1.98}, {"member": "e⁻ + ZrFCl → ZrF⁻ + Cl (X = Cl)", "note": "In the reference determinant of B2GP-PLYP-D3(BJ), ZrF⁻ is a mixture of spins (⟨S²⟩ is 2.21, against 2.00 for a pure triplet), which makes B2GP-PLYP-D3(BJ) less sure.", "ωB97M-V": 4.33, "PBE0-D3(BJ)": 4.39, "r²SCAN-D4": 4.5, "B2GP-PLYP-D3(BJ)": 4.5, "CCSD(T)": 4.22}, {"member": "e⁻ + ZrF(NH2) → ZrF⁻ + NH2 (X = NH2, amido)", "note": "The singlet of ZrF(NH2) lies too close to its triplet to be sure of its spin. In the reference determinant of B2GP-PLYP-D3(BJ), ZrF⁻ is a mixture of spins (⟨S²⟩ is 2.21, against 2.00 for a pure triplet), which makes B2GP-PLYP-D3(BJ) less sure.", "ωB97M-V": 3.41, "PBE0-D3(BJ)": 3.46, "r²SCAN-D4": 3.47, "B2GP-PLYP-D3(BJ)": 3.59, "CCSD(T)": 3.36}, {"member": "e⁻ + ZrF(NMe2) → ZrF⁻ + NMe2 (X = NMe2, dimethylamido)", "note": "The methods disagree on the spin of ZrF(NMe2): the singlet is lower in ωB97M-V, by up to 0.04 eV. The relaxed ZrF(NMe2) is taken as the triplet in every method. In the reference determinant of B2GP-PLYP-D3(BJ), ZrF⁻ is a mixture of spins (⟨S²⟩ is 2.21, against 2.00 for a pure triplet), which makes B2GP-PLYP-D3(BJ) less sure.", "ωB97M-V": 2.88, "PBE0-D3(BJ)": 3.0, "r²SCAN-D4": 3.0, "B2GP-PLYP-D3(BJ)": 3.2, "CCSD(T)": 2.96}, {"member": "e⁻ + ZrF(OH) → ZrF⁻ + OH (X = OH, hydroxo)", "note": "The singlet of ZrF(OH) lies too close to its triplet to be sure of its spin. In the reference determinant of B2GP-PLYP-D3(BJ), ZrF⁻ is a mixture of spins (⟨S²⟩ is 2.21, against 2.00 for a pure triplet), which makes B2GP-PLYP-D3(BJ) less sure.", "ωB97M-V": 4.61, "PBE0-D3(BJ)": 4.62, "r²SCAN-D4": 4.7, "B2GP-PLYP-D3(BJ)": 4.83, "CCSD(T)": 4.61}], "agreement": {"margin": 0.05, "all methods": {"on_each_member's_sign": {"agree": 7, "disagree": 0}, "on_each_pair's_order": {"agree": 20, "disagree": 0, "too_close_to_tell": 1}}, "PBE0-D3(BJ) against ωB97M-V": {"on_each_member's_sign": {"agree": 7, "disagree": 0}, "on_each_pair's_order": {"agree": 20, "disagree": 0, "too_close_to_tell": 1}, "mean_difference": 0.0557, "mean_absolute_difference_as_percent_of_the_mean_size": 1.8, "mean_absolute_difference_in_changes_between_members_as_percent_of_their_mean_size": 4.9}, "r²SCAN-D4 against ωB97M-V": {"on_each_member's_sign": {"agree": 7, "disagree": 0}, "on_each_pair's_order": {"agree": 20, "disagree": 0, "too_close_to_tell": 1}, "mean_difference": 0.08, "mean_absolute_difference_as_percent_of_the_mean_size": 2.4, "mean_absolute_difference_in_changes_between_members_as_percent_of_their_mean_size": 5.3}, "B2GP-PLYP-D3(BJ) against ωB97M-V": {"on_each_member's_sign": {"agree": 7, "disagree": 0}, "on_each_pair's_order": {"agree": 20, "disagree": 0, "too_close_to_tell": 1}, "mean_difference": 0.196, "mean_absolute_difference_as_percent_of_the_mean_size": 5.9, "mean_absolute_difference_in_changes_between_members_as_percent_of_their_mean_size": 11.4}, "CCSD(T) against ωB97M-V": {"on_each_member's_sign": {"agree": 7, "disagree": 0}, "on_each_pair's_order": {"agree": 20, "disagree": 0, "too_close_to_tell": 1}, "mean_difference": -0.0443, "mean_absolute_difference_as_percent_of_the_mean_size": 2.4, "mean_absolute_difference_in_changes_between_members_as_percent_of_their_mean_size": 9.1}}}]}